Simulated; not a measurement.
{"formula": "Np2Co2In", "space_group": "P4/mbm", "property": "magnetic ordering temperature, exchange couplings and magnons", "method": {"name": "r²SCAN linear response, with a classical Monte Carlo", "program": "The DFT code and UppASD 6.0.2"}, "notes": ["These values belong to the calculated collinear order, which may well not be the real one, and another order would have others.", "The spins are turned slightly, with all the electrons free to relax, and the energy is mapped on E = −Σ J e·e over pairs of unit vectors, so a positive J favours parallel spins.", "The response is on a k-mesh of 500 points, with 112 empty bands and a smearing of 0.1 eV.", "The Curie–Weiss temperature is much rougher than an ordering temperature, and can have the wrong sign where couplings compete.", "The remaining notes are on the crystal's structure and ground state.", "r²SCAN puts the magnetic metals Cr, Fe and Co too low in energy beside many of their compounds, so one that has been made can seem unstable, most of all where that element is among its competing phases.", "A partly filled 5f shell has several states in r²SCAN, and a calculation can end in one that is up to 0.1 eV per atom above the lowest, with another gap and another ranking of the magnetic orders. In our tests, r²SCAN's volumes for metals with moments on uranium, plutonium or americium ran from 6% too small to 15% too large.", "The ground state's moments on neptunium are the spins alone, without the orbital moments that spin–orbit coupling brings. The real moments on neptunium, and their order, may be quite different, and in many such metals they vanish.", "DFT can miss strong correlation in the 5f bands of neptunium, so the real states at the Fermi level may be quite different.", "r²SCAN can give a metal moments that are too large, or that the real one lacks, and can choose the wrong order."], "caution": "Some of these results are doubtful; see the notes after them.", "structure": {"cell": {"a": 7.557, "c": 3.391}, "sites": [["Np", "4g", 0.1678, 0.6678, 0], ["Co", "4h", 0.3694, 0.8694, 0.5], ["In", "2b", 0, 0, 0.5]], "relaxed_in": "r²SCAN", "starting_structure": "a calculated one from the Open Quantum Materials Database"}, "values": {"curie_temperature_K": null}, "ground_state": {"method": "r²SCAN", "program": "dft", "energy_above_hull_meV_per_atom": 50, "magnetic_order": "ferrimagnetic"}, "notes_on_the_results": {"notes": ["Because of the f moments of Np, none of the figures below is given as a value.", "In this calculation it is a metal. Its spins are Np 4.03 and Co 1.00 μB, with what they induce around them. Spin–orbit coupling is left out, and the functional describes the f moments of Np badly, so what follows may be far from the truth.", "The chief couplings in meV, each with the first atom's number of such neighbours and how their spins lie: Np–Co −56.3 (2 at 2.74 Å, opposed), −38.5 (4 at 2.84 Å, opposed); Co–Co +12.3 (1 at 2.79 Å, parallel), +22.3 (2 at 3.39 Å, parallel); Np–Np −7.4 (2 at 3.39 Å, parallel), −12.0 (1 at 3.59 Å, parallel), +5.7 (8 at 5.23 Å, parallel). They are chosen by strength, number and nearness, and the strongest left out is Np–Np +7.5 (2 at 4.94 Å, parallel).", "All of one atom's couplings add up to: Np +288, Co +295 meV. In such a sum each counts as positive where it favours this order. The model fades them out between 7 and 14 Å, and each sum is of the faded ones, though the chief couplings are given whole. In the model, parallel spins lie 256 meV per spin above this order, with the structure held.", "In the model this order is stable against every small turn, so no spiral, canting or other order lies lower.", "In a classical Monte Carlo (UppASD) it orders at 797 K, against 1130 K in mean field. Pairs with the small moments of Co carry 84% of the couplings. Such moments change their size as they turn, which the model leaves out, so the temperatures are rough. The Curie–Weiss temperature is −336 K. In a ferrimagnet the Curie–Weiss temperature describes only the susceptibility far above the transition, and says little about the transition itself.", "Magnons, by UppASD's linear spin-wave theory without anisotropy: their band is 711 meV wide, and the stiffness D of ħω = Dq² is 462 meV Å², the geometric mean of three principal values that run from 350 to 810. That is an exchange stiffness A of 12 pJ/m. The higher magnons would be broadened by the electrons' spin flips."]}, "run_times": {"this_property": ["r²SCAN single point (10 atoms, 72 k-points, spin-polarised, light settings): 43 s on 4 vCPUs (AMD EPYC).", "r²SCAN single point with exchange couplings (10 atoms, 500 k-points, spin-polarised): 50 min on 16 vCPUs (AMD EPYC).", "UppASD, classical Heisenberg Monte Carlo temperature scan with the model's ground state and spin waves (8 spins and 1,886 couplings per cell, supercells of some thousands of spins): 25 s on 16 vCPUs (Intel Xeon).", "Together these used 14 vCPU-hours."]}}